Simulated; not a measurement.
{"material": "amorphous Sn₃₈In₃₅Si₂₇ oxide", "nominal_atomic_percent": {"In": 12.39, "O": 64.6, "Si": 9.56, "Sn": 13.45}, "how_its_cells_were_made": "The learned potential PET-MAD-S 1.6 cooled 6 melts of about 98 atoms (starting temperature 3500 to 4300 K) at 77 to 95 K/ps, with its pressure corrected to DFT's, to 45% of their starting temperature, and then to 300 K in a few ps. VASP, in r²SCAN+rVV10 without spin, then relaxed each glass's atoms and volume at 0 K. Springs kept the hot anions from pairing. So fast a quench leaves more disorder than a real glass has, and the composition may really crystallise or unmix.", "cell": "Number 6 of 6. One cell's values scatter about the glass's.", "atoms_in_the_cell": {"In": 12, "O": 62, "Si": 9, "Sn": 13}, "structure": {"method": "A learned potential's quench, last relaxed in r²SCAN+rVV10 by our DFT code.", "cubic_cell_side_angstrom": 10.847, "positions_angstrom": {"In": [[3.91, 7.14, 2.37], [9.65, 6.19, 1.8], [2.76, 1.09, 1.84], [1.9, 5.15, 0.54], [6.26, 2.57, 1.69], [7.1, 10.57, 6.63], [0.73, 1.37, 4.48], [4.84, 8.1, 8.11], [7.0, 7.66, 4.31], [0.21, 6.14, 7.81], [2.04, 3.76, 6.2], [5.19, 10.67, 10.42]], "O": [[7.02, 0.86, 2.61], [8.97, 9.84, 7.23], [4.02, 2.78, 1.87], [8.55, 2.29, 0.57], [10.79, 8.97, 9.56], [10.11, 10.75, 5.0], [5.23, 9.55, 6.5], [7.8, 2.73, 8.37], [4.42, 1.14, 6.68], [2.47, 2.67, 4.37], [5.11, 2.94, 8.46], [2.29, 3.49, 10.32], [9.97, 2.03, 3.16], [3.95, 4.54, 5.52], [6.65, 5.15, 8.33], [5.29, 8.6, 10.07], [0.15, 7.61, 1.26], [3.95, 6.45, 7.35], [0.13, 2.9, 5.71], [8.61, 7.4, 5.57], [5.22, 5.44, 2.9], [0.75, 8.34, 6.89], [8.16, 3.83, 4.3], [2.51, 5.26, 2.76], [1.14, 10.79, 8.09], [2.71, 8.68, 8.66], [0.02, 8.17, 4.15], [7.77, 6.48, 2.66], [3.44, 6.91, 4.76], [1.6, 9.84, 0.51], [10.69, 4.53, 0.98], [3.75, 0.67, 9.27], [6.85, 10.76, 8.75], [2.68, 9.97, 6.21], [4.45, 0.06, 4.32], [7.07, 4.39, 1.23], [0.9, 1.37, 0.88], [1.63, 0.03, 3.23], [9.64, 10.1, 2.23], [10.57, 5.5, 3.56], [2.18, 8.12, 2.91], [9.23, 5.05, 6.81], [5.78, 2.93, 3.86], [6.13, 1.61, 10.74], [6.95, 8.1, 7.91], [6.6, 9.49, 1.17], [9.24, 10.82, 9.94], [5.88, 6.81, 0.92], [1.01, 6.26, 9.72], [2.56, 2.46, 7.88], [6.0, 6.41, 5.68], [3.02, 6.93, 0.47], [5.34, 8.31, 3.29], [7.38, 9.76, 4.41], [0.21, 2.09, 9.37], [0.98, 5.62, 5.8], [7.98, 7.86, 10.56], [4.31, 10.68, 1.49], [7.61, 1.39, 5.27], [9.33, 7.14, 8.26], [6.44, 3.53, 6.31], [0.98, 4.24, 8.02]], "Si": [[4.14, 10.59, 5.85], [6.5, 8.17, 0.26], [1.45, 3.07, 9.02], [6.51, 5.68, 1.93], [4.37, 6.12, 5.84], [6.51, 3.6, 7.92], [1.81, 9.45, 7.52], [7.0, 2.9, 4.95], [4.04, 1.76, 8.15]], "Sn": [[7.86, 1.4, 9.77], [9.99, 8.89, 5.79], [0.59, 9.3, 2.42], [7.74, 6.39, 7.22], [1.46, 6.65, 4.12], [9.88, 4.42, 5.09], [1.53, 8.02, 10.42], [0.43, 0.14, 9.95], [5.69, 10.22, 2.9], [3.92, 3.85, 3.56], [10.29, 2.62, 1.26], [8.69, 0.37, 3.59], [8.78, 8.92, 9.06]]}}, "density": {"method": "The volume that VASP's r²SCAN+rVV10 gave after the learned potential's quench.", "known_error": "It was 4% from the measured density (root mean square) in 45 oxide glasses and dense films.", "g_per_cm3": 5.42}, "thermal_conductivity": {"method": "Calculated by the harmonic theory of Allen and Feldman, in r²SCAN+rVV10 without spin, by our plane-wave PAW DFT code. That relaxed the cell's atoms again at its volume, to 0.003 eV/Å, and found its force constants by perturbation theory, at 500 eV and Γ. They were interpolated to 4×4×4 wavevectors, with the long-ranged forces of the Born charges. A mode's diffusivity sums its couplings to the others by the heat flux, and we gave that sum's delta function a Gaussian's standard deviation of 1.2 meV, which is four spacings of the lower half of the modes. The modes have Bose–Einstein statistics, and the structure is frozen at every temperature. Anharmonicity, the long free paths of sound waves, any electrons' heat and a film's interfaces are left out.", "known_error": "It usually reads low, and it failed its check on films. For about 55 bulk oxide glasses at room temperature, it gave a median 0.8 of the measured value, and 0.65 to 1.1 for eight in ten. About a quarter of those were measured as diffusivities, which we multiplied by our own heat capacities. For 19 oxide and nitride films the median was 0.8 too, but that range was 0.5 to 1.6, and it predicted the changes between one laboratory's films no better than assuming none. In–Zn and In–Ga–Zn oxides read 0.45 to 0.75, and no oxide of Hf or Zr could be checked. Other temperatures are nearly unchecked, and the cold values can be much lower still, as Si₃N₄'s was at 100 K.", "at_300_k_w_per_m_k": 0.632, "along_x_y_and_z_at_300_k_w_per_m_k": [0.629, 0.661, 0.606], "by_temperature_w_per_m_k": {"100 K": 0.368, "150 K": 0.475, "200 K": 0.547, "250 K": 0.596, "300 K": 0.632, "400 K": 0.677, "500 K": 0.703, "600 K": 0.718}}, "dielectric_response": {"method": "Perturbation theory in r²SCAN+rVV10 by our DFT code, on a shifted 2×2×2 mesh, with the ions' part from the harmonic modes at Γ. One soft mode can dominate that part in a cell.", "known_error": "These weren't themselves checked against measurements. In 356 oxide cells both constants were a median 2% above those of a method in VASP, whose static constant erred by about 25% against measured oxides. That one was 1.6 to 1.8 times too high for five of nine films with much La or Zr, and only 0.4 to 0.6 of the four highest measured constants, those of Nb₂O₅, SrTa₂O₆, LaLuO₃ and a bismuth borate.", "electronic_dielectric_constant": 3.61, "static_dielectric_constant": 11.5, "mean_born_charges_e": {"In": 3.25, "O": -1.94, "Si": 3.36, "Sn": 3.9}}, "run_times": ["r²SCAN+rVV10 relaxation, perturbation theory with a field and Allen–Feldman sums in our DFT code (96 atoms): 584 s on 16 vCPUs (AMD EPYC)."]}